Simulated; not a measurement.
{"formula": "Y6P5", "space_group": "C2/m", "property": "electric field gradients and quadrupole couplings", "method": {"name": "r²SCAN", "program": "dft", "known_error": "In our tests on 74 crystals, 83 quadrupole couplings of various elements lay typically 10% from the measured ones, and within 25% four times in five, though small ones can be far off."}, "notes": ["The gradients are for atoms at rest. Vzz is the tensor's principal value of largest size. A site's number counts its element's sites in the structure's order."], "caution": "Some of these results are doubtful; see the notes after them.", "structure": {"cell": {"a": 6.915, "b": 11.961, "c": 6.917, "beta": 109.46}, "sites": [["Y", "4i", 0.2438, 0, 0.7553], ["Y", "8j", 0.245, 0.1705, 0.2472], ["P", "2a", 0, 0, 0], ["P", "4g", 0, 0.3342, 0], ["P", "4h", 0, 0.1667, 0.5]], "relaxed_in": "r²SCAN", "starting_structure": "a calculated one from the Alexandria database"}, "values": {"sites": {"Y1": {"Vzz_1e21_V_per_m2": 5.0, "asymmetry": 0.05}, "Y2": {"Vzz_1e21_V_per_m2": 5.17, "asymmetry": 0.02}, "P1": {"Vzz_1e21_V_per_m2": -1.26, "asymmetry": 0.9, "Vzz_axis": "towards a neighbouring Y"}, "P2": {"Vzz_1e21_V_per_m2": 0.82, "asymmetry": 0.32, "Vzz_axis": "at 77° to its shortest bond (to Y)"}, "P3": {"Vzz_1e21_V_per_m2": -0.68, "asymmetry": 0.17, "Vzz_axis": "at 52° to its shortest bond (to Y)"}}}, "ground_state": {"method": "r²SCAN", "program": "dft", "energy_above_hull_meV_per_atom": 0, "magnetic_order": "none"}, "notes_on_the_results": {"notes": ["By Löwdin's projections, P1's p orbital along the axis of Vzz holds 1.37 electrons, and the two across it 1.36 each on average; P2's p orbital along the axis of Vzz holds 1.36 electrons, and the two across it 1.37 each on average; P3's p orbital along the axis of Vzz holds 1.37 electrons, and the two across it 1.36 each on average. These counts move charge from anions to cations, so they compare only between sites with like neighbours, and to about 0.03 electron. In our tests an imbalance of under 0.2 electron followed the gradient poorly.", "At Y1 and Y2, a coarser mesh of k-points may change the gradient by up to a quarter, or by 0.04 × 10²¹ V/m² where it is small.", "Where the asymmetry is near 1, Vzz's sign and axis say little."]}, "run_times": {"this_property": ["r²SCAN single point with electric field gradients, 2 runs (11 atoms): 8 s (7×7×7 k-mesh) and 11 s (9×9×9 k-mesh) on 16 vCPUs (AMD EPYC).", "r²SCAN single point (11 atoms, 7×7×7 k-mesh): 13 s on 16 vCPUs (AMD EPYC).", "Together these used 8.5 vCPU-minutes."]}}